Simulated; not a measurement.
{"formula": "Ni2B", "space_group": "P-1", "property": "plasma frequency and Fermi velocity", "method": {"name": "r²SCAN", "program": "The DFT code and BoltzTraP2 26.3.1", "known_error": "In our tests on 28 metals, its plasma frequencies missed the measured ones by 13% in the median and were mostly too high, most of all in the magnets Fe and FeSn, at 1.7 and 2.6 times the measured."}, "notes": ["BoltzTraP2 interpolated the bands from 1939 irreducible k-points. The sums over the Fermi surface are at 300 K, without spin–orbit coupling. The plasma frequency is Drude's, unscreened. All electrons are taken to have one mean free path λ, which isn't calculated. Correlations that make electrons heavier are left out."], "values": {"plasma_frequency_eV": 4.48, "rms_fermi_velocity_1e5_m_per_s": 3.99, "resistivity_times_mean_free_path_1e-16_ohm_m2": 10.3, "lowest_plasma_frequency_eV": 3.56, "highest_plasma_frequency_eV": 5.08, "resistivity_times_mean_free_path_along_best_axis_1e-16_ohm_m2": 8.21, "resistivity_times_mean_free_path_along_worst_axis_1e-16_ohm_m2": 15.4}, "structure": {"cell": {"a": 3.892, "b": 3.91, "c": 3.918, "alpha": 103.25, "beta": 102.05, "gamma": 97.4}, "sites": [["Ni", "2i", 0.0539, 0.3051, 0.2222], ["Ni", "2i", 0.4485, 0.189, 0.7872], ["B", "2i", 0.408, 0.6603, 0.6448]], "relaxed_in": "r²SCAN", "starting_structure": "a calculated one from the Alexandria database"}, "ground_state": {"method": "r²SCAN", "program": "dft", "energy_above_hull_meV_per_atom": 93, "magnetic_order": "none"}, "notes_on_the_results": {"notes": ["The plasma frequency is 5.08 eV at 12° from [1−1−1], 4.65 at 5° from [01−1] and 3.56 at 4° from [111], with a root mean square of 4.48. On their own k-mesh, these sums have 0.45 states per eV and atom at the Fermi level.", "The resistivity times λ is 8.21 × 10⁻¹⁶ Ω m² at 17° from [1−1−1], 9.49 at 11° from [01−1] and 15.4 at 6° from [111], with a harmonic mean of 10.3.", "The remaining notes are on the crystal's structure and ground state.", "The crystal lies 93 meV per atom above another structure of this formula, a measured one (COD 1511265) in space group I4/mcm."]}, "run_times": {"this_property": ["r²SCAN single point with band energies, 4 runs (6 atoms, 864 k-points): from 10 s (bands at 758 k-points) to 16 s (bands at 970 k-points) on 16 vCPUs (Intel Xeon), summing to 48 s.", "BoltzTraP2, band interpolation and Boltzmann transport, 2 runs (6 atoms, 5 bands): 6 s (758 irreducible k-points) and 14 s (1,939 irreducible k-points) on 4 vCPUs (Intel Xeon).", "Together these used 14 vCPU-minutes."]}}